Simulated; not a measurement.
{"formula": "SrCoRuO6", "space_group": "P312", "property": "surface energy and band edges", "of": {"face": "(1 1 -2 2)", "termination": "half a plane of O, with O at 0.32 Å, half a plane of O at 1.04 Å and SrCoRu at 1.44 Å beneath it as cut"}, "method": {"name": "r²SCAN+U (U = 2.3 eV on Co) on a slab", "program": "dft", "known_error": "Magnets with a gap are untested, and on ten faces of other crystals ionisation energies were on average 0.8 eV too low in r²SCAN and 0.4 eV off in HSE06, and up to 1.7 and 1.1 too low. No slab in those tests had a U."}, "notes": ["The band edges are the crystal's own, and leave out the face's states in the gap.", "The moments are sizes, for each element's outermost atoms, however deep those lie. Each is within a sphere whose radius is about 0.4 of its atom's shortest bond, so a change in that bond at the face changes the value by that alone.", "The cut isn't flat, but goes round some atoms.", "The cut breaks 9.5 Sr–O (2.53 Å) and 6.3 Co–O (1.86 Å) bonds per nm², for the two new faces together.", "With a U, the d or f electrons at a face may have several states, and no other was sought.", "The slab is bare and stoichiometric. A learned potential (PET-OMat) chose its cut and starting positions, from which r²SCAN+U relaxed it, with its middle held. A reconstruction may have been missed.", "The remaining notes are on the crystal's structure and ground state.", "r²SCAN+U can choose the wrong magnetic order, or give one to a crystal that really has none."], "caution": "Some of these results are doubtful; see the notes after them.", "values": {"surface_energy_J_per_m2": 0.69, "ionisation_energy_eV": 6.32, "electron_affinity_eV": 5.92, "gap_at_face_eV": 0.17, "filled_surface_states_above_valence_top_eV": 0.23, "tensile_surface_stress_averaged_over_directions_N_per_m": 1.0, "outer_atoms_move_out_from_slab_middle_A": {"O": 0.27}, "moment_within_spheres_of_topmost_atoms_μB": {"Ru": 0.34}, "their_moment_within_spheres_in_the_crystal_μB": {"Ru": 0.58}}, "structure": {"cell": {"a": 5.022, "c": 5.294}, "sites": [["Sr", "1a", 0, 0, 0], ["Co", "1d", "1/3", "2/3", 0.5], ["Ru", "1f", "2/3", "1/3", 0.5], ["O", "6l", 0.0028, 0.3909, 0.698]], "relaxed_in": "r²SCAN+U (U = 2.3 eV on Co)", "starting_structure": "a calculated one from the Alexandria database", "slab": {"atoms": 162, "thickness_A": 16.4, "surface_cell": {"a": 8.7, "b": 14.59, "gamma": 90.0}}}, "ground_state": {"method": "r²SCAN+U", "program": "dft", "energy_above_hull_meV_per_atom": 50, "magnetic_order": "antiferromagnetic"}, "notes_on_the_results": {"notes": ["The slab was started in the crystal's magnetic order, and no other was tried, but the spins of some Ru atoms near a face turned over.", "A calculation of the band edges in HSE06 failed, since the slab's spins changed in one of its runs.", "Another cut of this face gives 0.6 J/m².", "The remaining notes are on the crystal's structure and ground state.", "The crystal has moments on Ru, which has no U, and in our tests on such compounds the gap in r²SCAN+U was typically a third of HSE06's.", "The ground state leaves out spin–orbit coupling, which is strong on Ru, and can change or remove the moments, and with them the order and any gap."]}, "run_times": {"this_property": ["The learned potential PET-OMat, first guess at the structure, which DFT may not use (18 atoms): 10 s on 4 vCPUs (AMD EPYC).", "The learned potential PET-OMat, screening and relaxations of candidate slabs, 4 runs: from 3.4 min (at most 96 atoms, 1 face) to 8.6 min (at most 200 atoms, 5 faces) on 16 vCPUs, summing to 21 min.", "r²SCAN+U relaxation in a fixed cell, 14 runs (spin-polarised, cell with vacuum): from 2.7 min (72 atoms, 10 k-points, 7 steps) to 26 min (126 atoms, 9 k-points, 14 steps) on 16 vCPUs, summing to 2.1 h.", "r²SCAN+U single point, 26 runs (spin-polarised): from 18 s (18 atoms, 180 k-points) to 20 min (108 atoms, 44 k-points, cell with vacuum) on 16 vCPUs, summing to 2.8 h.", "r²SCAN+U single point with band energies, 4 runs (bands at 14 k-points, spin-polarised, cell with vacuum): from 8.9 min (126 atoms, 12 k-points) to 22 min (162 atoms, 8 k-points) on 16 vCPUs, summing to 55 min.", "r²SCAN+U single point with band energies, 2 runs (18 atoms, bands at 1 k-point, spin-polarised): 18 s (32 k-points) and 28 s (108 k-points) on 4 vCPUs (Intel Xeon).", "HSE06 single point with band energies (18 atoms, 32 k-points, bands at 4 k-points, spin-polarised): 77 s on 16 vCPUs (AMD EPYC).", "HSE06 single point, 3 runs (4 k-points, spin-polarised, cell with vacuum): from 13 min (108 atoms) to 35 min (90 atoms) on 16 vCPUs, summing to 63 min.", "HSE06 single point, 3 runs (spin-polarised, cell with vacuum): from 24 min (108 atoms, 4 k-points) to 60 min (72 atoms, 8 k-points) on 32 vCPUs (Intel Xeon), summing to 1.9 h.", "Together these used 175 vCPU-hours.", "These runs were for 6 cuts of its faces together."]}}